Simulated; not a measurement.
{"formula": "MgCdSi2P4", "space_group": "I-4", "property": "dielectric response", "method": {"name": "r²SCAN perturbation theory, at 0 K", "program": "dft", "known_error": "In our tests against measurements, in r²SCAN, electronic permittivities of main-group and closed-shell compounds were typically 4% too high (65 crystals), and static ones under 20 were 4% off (85, mostly measured at room temperature)."}, "notes": ["The indices and the reflectance, at normal incidence, hold well below the gap and above the vibrations, and the polarisability is by Clausius and Mossotti's relation. A single permittivity is a mean over directions, and the single index and the reflectance follow from the mean electronic permittivity. The principal indices are listed lowest first, and the birefringence is their spread.", "Tensors have x along a and y in the plane of a and b, and a Born tensor is that of the atom at its site's listed position, with a row for each direction of the field. An element's sites are numbered in the structure's order.", "The listed frequencies are harmonic, at Γ and transverse, with each degenerate set given once. Stability away from Γ wasn't calculated.", "The static permittivity is for a cell that keeps its shape, so it leaves out any part from a piezoelectric strain.", "The remaining notes are on the crystal's structure and ground state.", "The gap in r²SCAN is typically 20 to 30% too narrow, by our tests."], "values": {"static_permittivity": 11.0, "electronic_permittivity": 8.65, "ionic_permittivity": 2.39, "refractive_index": 2.94, "principal_refractive_indices": [2.933, 2.945, 2.945], "birefringence": 0.012, "reflectance_below_the_gap": 0.243, "electronic_polarisability_Å3_per_formula_unit": 28.9, "static_permittivity_tensor": [[11.1, 0, 0], [0, 11.1, 0], [0, 0, 10.9]], "electronic_permittivity_tensor": [[8.67, 0, 0], [0, 8.67, 0], [0, 0, 8.6]], "born_charges_e": [{"site": "Mg", "mean": 1.99, "tensor": [[2.12, 0.1, 0], [-0.1, 2.12, 0], [0, 0, 1.74]]}, {"site": "Cd", "mean": 1.94, "tensor": [[2.13, -0.07, 0], [0.07, 2.13, 0], [0, 0, 1.55]]}, {"site": "Si1", "mean": 2.37, "tensor": [[2.17, -0.16, 0], [0.16, 2.17, 0], [0, 0, 2.77]]}, {"site": "Si2", "mean": 2.31, "tensor": [[2.35, 0.45, 0], [-0.45, 2.35, 0], [0, 0, 2.22]]}, {"site": "P", "mean": -2.15, "tensor": [[-2.1, -0.04, 0.08], [0.12, -2.28, -0.29], [-0.02, -0.17, -2.07]]}], "infrared_active_frequencies_cm-1": [92, 101, 172, 189, 258, 301, 337, 357, 443, 452, 476, 479], "permittivity_that_each_adds": [0.11, 0.03, 0.01, 0.16, 0.23, 0.28, 0.31, 0.17, 0.02, 0.1, 0.27, 0.71], "other_optical_frequencies_cm-1": [288, 324, 381], "highest_polar_longitudinal_frequency_cm-1": 511}, "structure": {"cell": {"a": 5.703, "c": 10.351}, "sites": [["Mg", "2a", 0, 0, 0], ["Cd", "2c", 0, 0.5, 0.25], ["Si", "2b", 0, 0, 0.5], ["Si", "2d", 0, 0.5, 0.75], ["P", "8g", 0.2057, 0.253, 0.6232]], "relaxed_in": "r²SCAN", "starting_structure": "a calculated one from the Open Quantum Materials Database"}, "ground_state": {"method": "r²SCAN", "program": "dft", "energy_above_hull_meV_per_atom": 0, "magnetic_order": "none"}, "notes_on_the_results": {"notes": ["Of the 2.39 that the ions add to the mean permittivity, 0.71 comes from the vibration at 479 cm⁻¹ (kinetic energy 54% Si and 45% P), 0.31 from that at 337 cm⁻¹ (57% Mg and 35% P) and 0.28 from that at 301 cm⁻¹ (78% P and 14% Si). The lowest vibration that adds 0.1 or more is at 92 cm⁻¹ (44% Cd, 32% P and 15% Mg), and adds 0.11. The polar vibrations' mean frequency, weighted by what each adds and taken over inverse squares, is 258 cm⁻¹.", "The lowest optical vibration's kinetic energy is 44% Cd, 32% P and 15% Mg, and the highest one's 54% Si and 45% P."]}, "run_times": {"this_property": ["r²SCAN DFPT Γ-point phonons, permittivity and Born charges with their ground state (8 atoms, 5×5×5 k-mesh, 6×6×6 k-mesh for the field's response in a reduced basis): 3.0 min on 16 vCPUs (Intel Xeon)."]}}